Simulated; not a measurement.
{"formula": "ScMoFe4", "space_group": "F-43m", "property": "plasma frequency and Fermi velocity", "method": {"name": "r²SCAN", "program": "The DFT code and BoltzTraP2 26.3.1", "known_error": "In our tests on 28 metals, its plasma frequencies missed the measured ones by 13% in the median and were mostly too high, most of all in the magnets Fe and FeSn, at 1.7 and 2.6 times the measured."}, "notes": ["BoltzTraP2 interpolated the bands from 104 irreducible k-points. The sums over the Fermi surface are at 300 K, without spin–orbit coupling. The plasma frequency is Drude's, unscreened. All electrons are taken to have one mean free path λ, which isn't calculated. Correlations that make electrons heavier are left out.", "These are the figures of the magnetic order that is given, and can change much with that order.", "The remaining notes are on the crystal's structure and ground state.", "r²SCAN puts the magnetic metals Cr, Fe and Co too low in energy beside many of their compounds, so one that has been made can seem unstable, most of all where that element is among its competing phases.", "r²SCAN can give a metal moments that are too large, or that the real one lacks, and can choose the wrong order."], "values": {"plasma_frequency_eV": 3.11, "rms_fermi_velocity_1e5_m_per_s": 2.12, "resistivity_times_mean_free_path_1e-16_ohm_m2": 12.0, "spin_polarisation_of_current_percent": -22}, "structure": {"cell": {"a": 6.902}, "sites": [["Sc", "4a", 0, 0, 0], ["Mo", "4c", 0.25, 0.25, 0.25], ["Fe", "16e", 0.6248, 0.6248, 0.6248]], "relaxed_in": "r²SCAN", "starting_structure": "a calculated one from the Alexandria database"}, "ground_state": {"method": "r²SCAN", "program": "dft", "energy_above_hull_meV_per_atom": 149, "magnetic_order": "ferrimagnetic"}, "notes_on_the_results": {"notes": ["The mean plasma frequency is 1.94 eV for the majority spin and 2.42 eV for the minority spin, which add in squares. In these sums the two spins have 0.81 and 0.31 states per eV and atom, with root-mean-square velocities of 1.56 and 3.14 × 10⁵ m/s. With one relaxation time, the current's spin polarisation is 22%, in favour of the minority spin."]}, "run_times": {"this_property": ["r²SCAN single point with band energies, 2 runs (6 atoms, 10×10×10 k-mesh, spin-polarised): 21 s (bands at 45 k-points) and 26 s (bands at 104 k-points) on 4 vCPUs (AMD EPYC).", "r²SCAN single point with band energies (6 atoms, 10×10×10 k-mesh, bands at 320 k-points, spin-polarised): 26 s on 16 vCPUs (Intel Xeon).", "BoltzTraP2, band interpolation and Boltzmann transport, 2 runs (6 atoms, 8 bands): 6 s (45 irreducible k-points) and 6 s (104 irreducible k-points) on 4 vCPUs (Intel Xeon).", "Together these used 11 vCPU-minutes."]}}